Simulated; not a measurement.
{"formula": "Y3Ge5", "space_group": "Fdd2", "property": "surface energy and work function", "of": {"face": "(1 0 1)", "terminations": ["Ge, with Ge at 0.51 Å and Ge at 0.61 Å beneath it as cut", "2 Ge, with Y at 0.36 Å beneath it as cut"]}, "method": {"name": "r²SCAN on a slab", "program": "dft", "known_error": "In our r²SCAN tests, work functions were 0.2 eV too low on average and up to 0.7 (37 faces of 16 crystals), and five elements' mean surface energies within 21% of measurement; compounds' are untested."}, "notes": ["The surface stress is rough: in our test on one face of a metal, it went from 0.8 to 1.9 N/m with the mesh and the thickness.", "The cut breaks 23.2 Y–Ge (2.95 to 3.46 Å) and 3.1 Ge–Ge (2.55 to 2.63 Å) bonds per nm², for the two new faces together.", "The slab's two sides differ, so its energy and stress are their means, and any pair of numbers is in the order of the terminations.", "The slab is bare and stoichiometric. A learned potential (PET-OMat) chose its cut and starting positions, from which r²SCAN relaxed it, with its middle held. A reconstruction may have been missed, and no other thickness was tried."], "caution": "The crystal's structure or ground state is in some doubt; see the notes after the results.", "values": {"mean_surface_energy_J_per_m2": 0.91, "work_function_eV": [4.0, 3.76], "mean_tensile_surface_stress_averaged_over_directions_N_per_m": 1.5, "outer_atoms_move_out_from_slab_middle_A": [{"Ge": 0.01}, {"Ge": 0.12}]}, "structure": {"cell": {"a": 5.77, "b": 17.347, "c": 13.751}, "sites": [["Y", "8a", 0, 0, 0], ["Y", "16b", 0.0112, 0.1675, 0.5075], ["Ge", "8a", 0, 0, 0.444], ["Ge", "16b", -0.0025, 0.1627, 0.0864], ["Ge", "16b", 0.0569, 0.1845, 0.9057]], "relaxed_in": "r²SCAN", "starting_structure": "a calculated one from the Materials Project", "slab": {"atoms": 64, "thickness_A": 10.6, "surface_cell": {"a": 7.46, "b": 17.35, "gamma": 90.0}}}, "ground_state": {"method": "r²SCAN", "program": "dft", "energy_above_hull_meV_per_atom": 0, "magnetic_order": "none"}, "notes_on_the_results": {"notes": ["Another cut of this face gives 0.86 J/m², as the mean of its two sides.", "The remaining notes are on the crystal's structure and ground state.", "Learned potentials relaxed some other structures of this formula and put them higher, and DFT didn't calculate them, so one may still be lower."]}, "run_times": {"this_property": ["The learned potential PET-OMat, first guess at the structure, which DFT may not use (16 atoms): 10 s on 4 vCPUs (AMD EPYC).", "The learned potential PET-OMat, screening and relaxations of candidate slabs, 3 runs (at most 112 atoms): from 51 s (1 face) to 4.1 min (16 faces) on 16 vCPUs, summing to 6.0 min.", "r²SCAN relaxation in a fixed cell, 5 runs (cell with vacuum): from 5.9 min (32 atoms, 35 k-points, 6 steps) to 27 min (64 atoms, 14 k-points, 5 steps) on 16 vCPUs (AMD EPYC), summing to 97 min.", "r²SCAN single point, 8 runs: from 70 s (16 atoms, 750 k-points) to 9.3 min (64 atoms, 32 k-points, cell with vacuum) on 16 vCPUs (AMD EPYC), summing to 38 min.", "Together these used 37 vCPU-hours.", "These runs were for 5 cuts of its faces together."]}}